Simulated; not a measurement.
{"formula": "Sr2La2MgTi3O12", "space_group": "P1", "property": "refractive index and optical absorption", "method": {"name": "r²SCAN by independent particles, moved to HSE06's gap, without excitons, local fields, phonons or spin–orbit coupling", "program": "dft", "known_error": "In our tests on 54 crystals with direct gaps over 1.2 eV, it missed the refractive index measured below the gap by 3% on average, while Abbe numbers were about a quarter too high, and absorption near the edge was often only half the measured."}, "notes": ["r²SCAN misplaces the f levels of La, so the transitions from or to them are unreliable.", "The onsets share the error of HSE06's gap. In our tests on 25 oxides of early transition metals to which it gave 2 to 4 eV, HSE06 missed the measured gap, mostly an edge of absorption, by 0.4 eV on average, and was usually too wide.", "The remaining notes are on the crystal's structure and ground state.", "The gap in r²SCAN is typically 20 to 30% too narrow, by our tests."], "structure": {"cell": {"a": 5.549, "b": 5.56, "c": 7.825, "alpha": 89.96, "beta": 89.98, "gamma": 90}, "sites": [["Sr", "1a", 0, 0, 0], ["Sr", "1a", 0.4732, 0.4988, 0.4889], ["La", "1a", 0.5013, 0.4953, 0.007], ["La", "1a", 0.9615, 0.988, 0.4812], ["Mg", "1a", 0.4858, 0.9971, 0.2435], ["Ti", "1a", 0.4775, 0.9972, 0.7426], ["Ti", "1a", 0.9812, 0.4954, 0.7452], ["Ti", "1a", 0.9892, 0.4964, 0.2441], ["O", "1a", 0.2049, 0.7661, 0.2789], ["O", "1a", 0.217, 0.7706, 0.7076], ["O", "1a", 0.2588, 0.2819, 0.2138], ["O", "1a", 0.2625, 0.2714, 0.7755], ["O", "1a", 0.4832, 0.9278, 0.9831], ["O", "1a", 0.5094, 0.0486, 0.5049], ["O", "1a", 0.7313, 0.7333, 0.7146], ["O", "1a", 0.7273, 0.7217, 0.2697], ["O", "1a", 0.7557, 0.2409, 0.7787], ["O", "1a", 0.7638, 0.2391, 0.2147], ["O", "1a", 0.9906, 0.5508, 0.9903], ["O", "1a", 0.9925, 0.4306, 0.4983]], "relaxed_in": "r²SCAN", "starting_structure": "a calculated one from the Materials Project"}, "values": {"refractive_index_at_long_wavelengths": 2.17, "electronic_permittivity": 4.69, "refractive_index_at_589_nm": 2.23, "refractive_index_at_589_nm_by_polarisation": {"at 27° from a": 2.22, "at 27° from c": 2.24, "at 6° from b": 2.24}, "birefringence_at_long_wavelengths": 0.024, "birefringence_at_589_nm": 0.025, "abbe_number": 24, "onset_of_direct_absorption_at_1_per_μm_eV": 4.21, "onset_above_band_gap_eV": 0.55, "onset_of_direct_absorption_at_10_per_μm_eV": 4.57, "direct_absorption_at_589_nm_per_μm": 0, "efficiency_of_an_ideal_solar_cell_0.5_μm_thick_by_direct_absorption_percent": 0.1}, "ground_state": {"method": "r²SCAN", "program": "dft", "energy_above_hull_meV_per_atom": 16, "magnetic_order": "none"}, "notes_on_the_results": {"notes": ["Every transition is moved up by 1.12 eV, which makes the least direct gap 3.66 eV, as in HSE06. That is also its band gap.", "The transition across r²SCAN's least direct gap, at Γ, is forbidden or nearly so: its Kane energy 2|p|²/m is under 0.01 eV. The first transition at that point whose mean Kane energy is 1 eV or more lies 1.78 eV higher.", "Direct absorption that is under 1 per μm, but can still matter in a thick piece, begins at the least direct gap of 3.66 eV.", "Some polarisation reaches 1 per μm at 4.14 eV, and at 4.29 eV all of them do, a spread of 0.15 eV. The first polarisation lies at 38° from b and the last nearly perpendicular to the ab plane, 84° apart.", "Up to 11 eV, the mean ε₂, smoothed, has peaks of 6.5 at 5.8 eV and 6.0 at 9.3 eV."]}, "run_times": {"this_property": ["HSE06 single point with band energies (20 atoms, 32 k-points, bands at 2 k-points): 44 s on 16 vCPUs (AMD EPYC).", "r²SCAN single point with independent-particle optics, 2 runs (20 atoms, 64 k-points): 20 s (1 k-point for the optics, 80 empty bands) and 5.9 min (104 empty bands) on 16 vCPUs (AMD EPYC).", "Together these used 1.9 vCPU-hours."]}}